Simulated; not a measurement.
{"material": "amorphous SrTiO₃", "defect": "interstitial O", "method": "These results are calculated by density functional theory, in the hybrid HSE06 unless a key names another functional. The film is modelled by 6 periodic cells, with no surface, which were chosen from 8 for a low energy and a wide gap. First the learned potential PET-MAD-S 1.6 quenched them from the melt at about 60 K/ps, with springs to keep hot anions from pairing. r²SCAN then aged each by keeping whichever of over 100 local disturbances lowered it, and r²SCAN+rVV10 relaxed it to zero stress. Plain r²SCAN then relaxed its atoms once more. Each site is a random hollow of a cell. The film only relaxes about the defect, and isn't melted or annealed with it. The search can move the defect by a bond or more, and to another place at each charge. Our plane-wave PAW DFT code relaxed each charge at fixed volume and spin, first in r²SCAN (500 eV) from distorted starts and from the neighbouring charges' structures, and then in HSE06 (450 eV) from the best of those, at Γ. Spin–orbit coupling and zero-point motion are left out. Charged cells have Kumagai and Oba's correction, and vertical levels that of Gake et al., both in our own code, with the film's dielectric constants from perturbation theory in r²SCAN, at Γ in one to three of its cells.", "known_error": "In our tests, mostly on vacancies, H and main-group guests in oxides and nitrides, a site's thermodynamic level in HSE06 moved by 0.05 eV in VASP at the same structures (root mean square), by 0.2 in a cell four times as large, and by 0.2 with 60% more starts, which moved a mean of six sites by 0.1. Most hardly moved, and a few by 1 eV or more. Those starts moved HSE06's vertical levels by 0.4 eV, and formation energies in both HSE06 and r²SCAN by 0.2, apart from two sites in Si₃N₄. Where we compared them, HSE06's gaps of such cells lay from about 1.5 eV under measured ones (SiO₂ and AlN) to about 1 over (Nb₂O₅), so whether a level near an edge is in a real film's gap isn't settled.", "check_against_measurements": "In HSE06, eleven vertical levels in amorphous oxides were 0.9 eV from measured absorption, photoemission and detrapping energies (root mean square), which misses our bar of 0.6, though an absorption also has the attraction that these leave out. The error in a change was 1.2 eV, against 2.1 for predicting none. HSE06's thermodynamic levels in two silicate glasses failed against redox potentials in melts: under 80% of pairs were in order, and changes were worse than predicting none. A melt compensates each charge and these cells don't, and the errors follow the defect's charge, by about 1 eV for each unit.", "definitions": "A level is the Fermi level at which two relaxed charges are equal in energy, whatever barrier lies between them. A vertical level keeps the atoms of its first charge, and has no attraction between electron and hole. Each method's edges are its own highest filled and lowest empty levels of the same cell with nothing added. They can be tail states, and they and the film's own traps can lie on the miscoordinated atoms that a fast quench leaves. U is the level at which a charge gains an electron less that at which it loses one. It is given only at sites where every carrier is on or beside the defect, so its mean needn't be the difference of the mean levels. A carrier counts as spread if under about half of it lies in a sphere of 15 atoms' volume. So small a cell can't hold a shallow, hydrogen-like state. A state with no unpaired electron is spin-restricted. Each method has its own state of each charge, which is the lowest that it found, except that one with a spread carrier has to be 0.7 eV lower to count, and one with a carrier trapped elsewhere 0.5 eV. Charges that weren't tried can be lower, as the film itself can trap further carriers. A bond is any contact within 0.45 Å of the covalent radii's sum that no third atom bridges at over 80°. Formation energies have the Fermi level at the method's own valence edge, and exchange atoms with O₂ molecules. They leave out what the glass itself gained, where undoing the defect shows a gain.", "charges_tried": ["+1", "0", "−1", "−2"], "sites": 6, "levels": [{"charges": "+1/0", "above_valence_edge_in_hse06_ev": {"mean": 1.35, "standard_deviation": 0.31, "sites": 6}, "below_conduction_edge_in_hse06_ev": {"mean": 3.46, "standard_deviation": 0.23, "sites": 6}, "above_valence_edge_by_site_in_hse06_ev": [1.64, 1.66, 1.0, 1.51, 1.3, 0.97], "above_valence_edge_in_r2scan_ev": {"mean": 0.52, "standard_deviation": 0.29, "sites": 6}}, {"charges": "0/−1", "above_valence_edge_in_hse06_ev": {"mean": 2.51, "standard_deviation": 0.29, "sites": 6}, "below_conduction_edge_in_hse06_ev": {"mean": 2.3, "standard_deviation": 0.25, "sites": 6}, "above_valence_edge_by_site_in_hse06_ev": [2.47, 3.02, 2.21, 2.32, 2.38, 2.65], "above_valence_edge_in_r2scan_ev": {"mean": 1.5, "standard_deviation": 0.23, "sites": 6}}, {"charges": "−1/−2", "above_valence_edge_in_hse06_ev": {"mean": 1.51, "standard_deviation": 0.29, "sites": 6}, "below_conduction_edge_in_hse06_ev": {"mean": 3.29, "standard_deviation": 0.34, "sites": 6}, "above_valence_edge_by_site_in_hse06_ev": [1.95, 1.56, 1.24, 1.38, 1.22, 1.71], "above_valence_edge_in_r2scan_ev": {"mean": 0.87, "standard_deviation": 0.29, "sites": 6}}, {"charges": "0/−2", "above_valence_edge_in_hse06_ev": {"mean": 2.01, "standard_deviation": 0.25, "sites": 6}, "below_conduction_edge_in_hse06_ev": {"mean": 2.79, "standard_deviation": 0.26, "sites": 6}, "above_valence_edge_by_site_in_hse06_ev": [2.21, 2.29, 1.72, 1.85, 1.8, 2.18], "above_valence_edge_in_r2scan_ev": {"mean": 1.19, "standard_deviation": 0.24, "sites": 6}}], "vertical_levels": [{"from_charge": "+1", "to_charge": "0", "above_valence_edge_in_hse06_ev": {"mean": 3.2, "standard_deviation": 0.36, "sites": 6}, "below_conduction_edge_in_hse06_ev": {"mean": 1.61, "standard_deviation": 0.28, "sites": 6}, "above_valence_edge_by_site_in_hse06_ev": [3.66, 3.37, 2.66, 3.31, 3.29, 2.89]}, {"from_charge": "0", "to_charge": "+1", "above_valence_edge_in_hse06_ev": {"mean": -0.19, "standard_deviation": 0.06, "sites": 3}, "below_conduction_edge_in_hse06_ev": {"mean": 5.05, "standard_deviation": 0.18, "sites": 3}, "above_valence_edge_by_site_in_hse06_ev": [-0.18, -0.26, null, -0.13, null, null], "notes_on_hse06": ["At 3 of the 6 sites it lies within the valence band.", "At 3 of the 6 sites there is no value, as a carrier lay away from the defect, the orbital nearest the gap wasn't the defect's, the changed state wasn't found on it, or a calculation failed. The mean leaves such sites out."]}, {"from_charge": "0", "to_charge": "−1", "above_valence_edge_in_hse06_ev": {"mean": 5.13, "sites": 1}, "below_conduction_edge_in_hse06_ev": {"mean": -0.17, "sites": 1}, "above_valence_edge_by_site_in_hse06_ev": [null, null, null, null, 5.13, null], "notes_on_hse06": ["At 5 of the 6 sites there is no value, as a carrier lay away from the defect, the orbital nearest the gap wasn't the defect's, the changed state wasn't found on it, or a calculation failed. The mean leaves such sites out.", "At 1 of the 6 sites it lies within the conduction band."]}, {"from_charge": "−1", "to_charge": "0", "above_valence_edge_in_hse06_ev": {"mean": 0.04, "standard_deviation": 0.17, "sites": 2}, "below_conduction_edge_in_hse06_ev": {"mean": 4.86, "standard_deviation": 0.02, "sites": 2}, "above_valence_edge_by_site_in_hse06_ev": [-0.08, 0.16, null, null, null, null], "notes_on_hse06": ["At 1 of the 6 sites it lies within the valence band.", "At 4 of the 6 sites there is no value, as a carrier lay away from the defect, the orbital nearest the gap wasn't the defect's, the changed state wasn't found on it, or a calculation failed. The mean leaves such sites out."]}, {"from_charge": "−1", "to_charge": "−2", "above_valence_edge_in_hse06_ev": {"mean": 3.66, "standard_deviation": 0.49, "sites": 6}, "below_conduction_edge_in_hse06_ev": {"mean": 1.15, "standard_deviation": 0.45, "sites": 6}, "above_valence_edge_by_site_in_hse06_ev": [3.88, 3.79, 3.03, 3.05, 4.17, 4.01]}, {"from_charge": "−2", "to_charge": "−1", "above_valence_edge_in_hse06_ev": {"mean": 0.25, "standard_deviation": 0.2, "sites": 4}, "below_conduction_edge_in_hse06_ev": {"mean": 4.56, "standard_deviation": 0.25, "sites": 4}, "above_valence_edge_by_site_in_hse06_ev": [0.49, 0.24, null, 0.01, null, 0.24], "notes_on_hse06": ["At 2 of the 6 sites there is no value, as a carrier lay away from the defect, the orbital nearest the gap wasn't the defect's, the changed state wasn't found on it, or a calculation failed. The mean leaves such sites out."]}], "u_by_charge_in_hse06_ev": {"0": {"mean": 1.16, "standard_deviation": 0.33, "sites": 6}, "−1": {"mean": -1.0, "standard_deviation": 0.31, "sites": 6}}, "states_in_hse06": [{"charge": "+1", "sites_by_where_its_carriers_lie": {"on or beside the defect": 6}, "sites_where_it_is_the_lowest_of_the_charges_tried_somewhere_in_the_gap": 6, "sites_by_unpaired_electrons": {"1": 6}, "sites_by_element_with_most_spin": {"O": 6}, "sites_with_a_new_bond_between_anions": {"O–O": 6}, "formation_energy_in_hse06_ev": {"mean": -0.91, "standard_deviation": 0.4, "sites": 6}, "formation_energy_in_r2scan_ev": {"mean": -0.22, "standard_deviation": 0.36, "sites": 6}}, {"charge": "0", "sites_by_where_its_carriers_lie": {"on or beside the defect": 6}, "sites_where_it_is_the_lowest_of_the_charges_tried_somewhere_in_the_gap": 6, "sites_by_unpaired_electrons": {"0": 6}, "sites_with_a_new_bond_between_anions": {"O–O": 6}, "formation_energy_in_hse06_ev": {"mean": 0.43, "standard_deviation": 0.23, "sites": 6}, "formation_energy_in_r2scan_ev": {"mean": 0.3, "standard_deviation": 0.21, "sites": 6}}, {"charge": "−1", "sites_by_where_its_carriers_lie": {"on or beside the defect": 6}, "sites_where_it_is_the_lowest_of_the_charges_tried_somewhere_in_the_gap": 0, "sites_by_unpaired_electrons": {"1": 6}, "sites_by_element_with_most_spin": {"O": 6}, "formation_energy_in_hse06_ev": {"mean": 2.94, "standard_deviation": 0.37, "sites": 6}, "formation_energy_in_r2scan_ev": {"mean": 1.8, "standard_deviation": 0.33, "sites": 6}}, {"charge": "−2", "sites_where_it_is_the_lowest_of_the_charges_tried_somewhere_in_the_gap": 6, "sites_by_unpaired_electrons": {"0": 6}, "formation_energy_in_hse06_ev": {"mean": 4.45, "standard_deviation": 0.54, "sites": 6}, "formation_energy_in_r2scan_ev": {"mean": 2.67, "standard_deviation": 0.52, "sites": 6}}], "film": {"cells": 6, "atoms_in_a_cell": {"O": 63, "Sr": 21, "Ti": 21}, "atoms_of_all_its_cells_by_number_of_bonds_in_r2scan": {"O": {"2": 2, "3": 56, "4": 251, "5": 65, "6": 4}, "Sr": {"4": 1, "5": 1, "6": 40, "7": 49, "8": 28, "9": 6, "11": 1}, "Ti": {"4": 16, "5": 76, "6": 34}}, "density_in_r2scan_rvv10_g_per_cm3": 4.22, "static_dielectric_constant_in_r2scan": 15.33, "electronic_dielectric_constant_in_r2scan": 3.77, "gap_in_hse06_ev": 4.81, "gap_in_r2scan_ev": 3.46, "cells_found_to_trap_one_hole_stably_with_nothing_added_in_hse06": "6 of 6", "level_of_that_hole_above_valence_edge_in_hse06_ev": {"mean": 0.97, "standard_deviation": 0.1, "sites": 6}, "cells_found_to_trap_one_electron_stably_with_nothing_added_in_hse06": "6 of 6", "level_of_that_electron_above_valence_edge_in_hse06_ev": {"mean": 4.03, "standard_deviation": 0.15, "sites": 6}}, "run_times": ["a batch of r²SCAN relaxations in our DFT code, 172 runs (105 to 106 atoms): 13 to 921 s each on 16 vCPUs (AMD EPYC).", "a batch of HSE06 relaxations in our DFT code, 50 runs (2 to 106 atoms): 22 to 584 s each on 16 vCPUs (AMD EPYC, Intel Xeon).", "a batch of HSE06 single points in our DFT code, 6 runs (106 atoms): 77 to 513 s each on 16 vCPUs (AMD EPYC)."]}